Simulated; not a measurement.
{"reaction": "Ir(thd)(CO)2 → Ir(CO)2 + thd", "what": "Loss of thd from dicarbonyl(2,2,6,6-tetramethyl-3,5-heptanedionato)iridium as a radical, in the gas", "ligands": {"thd": "2,2,6,6-tetramethyl-3,5-heptanedionato", "CO": "carbonyl"}, "about": "Each species is calculated as one uncharged molecule in vacuum, in its lowest form found, whatever its form in a real solid, liquid or vapour. Molecules are chosen to fill series, and some have never been made.", "series": ["Loss of X from Ir(CO)2X as a radical, in the gas"], "method": {"program": "The DFT code, in Gaussian basis sets, with all electrons and scalar relativity (X2C).", "structures": "Shapes, conformers and spins were searched with the learned potential OrbMol-v2. The lowest few of each spin were then relaxed in PBE0-D3(BJ), which also gave the harmonic vibrations. That used x2c-TZVPPall on C and H, and the energies' basis on other atoms.", "energies": "Single points on those structures, each with a search for lower electronic states, in x2c-TZVPPall (quadruple zeta from K on) with added diffuse functions, and with no counterpoise correction. Open shells are unrestricted, and so is a singlet where that lowers it. Each species has the spin that is lowest in ωB97M-V, which is the main method. ωB97M(2) is a double hybrid. Its second-order term can fail badly for a partly filled d shell, above all in the first row.", "CCSD(T)": "On restricted Hartree–Fock orbitals, in x2c-TZVPPall, plus MP2's change on going to x2c-QZVPPall with added diffuse functions. Hf to Hg instead have cc-pwCVTZ-PP and cc-pwCVQZ-PP, with core potentials. The valence is correlated, with any shells just under it, and the rest is frozen. It isn't extrapolated to a complete basis.", "thermal_terms": "An ideal gas at 1 bar, of rigid rotors with PBE0-D3(BJ)'s unscaled harmonic vibrations. The entropy of modes under about 100 cm⁻¹ is damped by Grimme's formula. Only one conformer counts, so entropies and free energies of floppy molecules are rough. All the methods share these terms, and the spin–orbit shift.", "charges_and_bond_orders": "Intrinsic charges and spin populations come from the DFT code's own form of intrinsic atomic orbitals, and bond orders are Wiberg–Mayer indices in similar orbitals.", "spin_orbit_coupling": "Its shift is that of self-consistent two-component PBE0, in a triple-zeta basis with spin–orbit core potentials on heavy atoms. A light degenerate radical has its first-order lowering instead, and a free F, Cl or Br atom has its hydride's shift plus that lowering (an atom's from the DFT code's built-in PBE atom)."}, "check_against_measurements": "This reaction counts as unchecked, as the check had too few cases like it. On 30 measured transition metals' bond enthalpies (nearly all to F, Cl or methyl, and none of them to Zr or Hf), ωB97M-V is off by a mean of 18 kJ/mol (4.8%), and passes the marks that were set beforehand.", "check_of_the_search": "Of 139 random reactions that were searched again, with 2.5 times the effort and other random starts, 0 of 263 species and 2 of 32 saddles came out over 4 kJ/mol lower. The largest fall in a barrier was 41 kJ/mol (13%). The reaction enthalpies moved by a mean of 0.1 kJ/mol (0.04%). That leaves out 1 whose repeat hadn't ended.", "doubts": ["Some of these results are doubtful; see the notes after them."], "products_less_reactants": {"enthalpy_at_298_K_kJ_per_mol": {"ωB97M-V": 429.8, "PBE0-D3(BJ)": 444.2, "r²SCAN-D4": 456.7, "ωB97M(2)": 470.4, "CCSD(T)": 454.6}, "agreement": "The 5 values agree on its sign. They span 41 kJ/mol, or 9% of ωB97M-V's.", "its_parts_kJ_per_mol": {"ωB97M-V electronic energy": 473.2, "spin–orbit shift": -30.1, "PBE0-D3(BJ) zero-point energy": -18.1, "heating to 298 K": 4.8}, "PBE0-D3(BJ)_entropy_at_298_K_J_per_mol_K": 225, "ωB97M-V_Gibbs_energy_at_1_bar_kJ_per_mol": {"298 K": 363, "500 K": 316, "700 K": 270}, "D3(BJ)_dispersion's_part_of_PBE0's_value_kJ_per_mol": 17.0}, "the_broken_bond_in_PBE0-D3(BJ)": {"ligand": "thd", "binds": "by 2 of its 2 possible donor atoms", "distances_Å": {"Ir–O": [2.017, 2.018]}, "sum_of_those_bonds'_orders": 0.68, "ligand's_intrinsic_charge_e": -0.47, "ligand's_Bader_charge_e": -0.58, "electronic_energy_to_part_the_unrelaxed_fragments_kJ_per_mol": 596, "their_relaxation_afterwards_kJ_per_mol": {"the rest": -56, "the ligand": -52}}, "ceilings_on_the_rate": {"method": "A rough ceiling, as no path was searched: the equilibrium constant, times the rate at which the two products would rejoin if every collision of hard spheres 5 Å across did so, and at most kT/h. A barrier to rejoining, a change of spin or the need to line up makes the real rate lower, perhaps by powers of ten. It's the forward rate alone, in the high-pressure limit, so a small molecule at a reactor's pressure can be far slower, and a surface far faster. The rates aren't checked against measurements, and an error of 10 kJ/mol changes one 8-fold at 300 °C. The methods share their entropies, whose error can be tenfold too, and isn't in the spread.", "200 °C": {"log10_of_the_rate_per_s": {"ωB97M-V": -26.0, "PBE0-D3(BJ)": -27.6, "r²SCAN-D4": -29.0, "ωB97M(2)": -30.5, "CCSD(T)": -28.8}, "spread_across_methods_in_powers_of_ten": 4.5, "in_ωB97M-V": {"set_by": "the products' parting", "ΔH_kJ_per_mol": 430, "log10_of_the_prefactor_of_exp(−ΔH/RT)_per_s": 21.5}}, "300 °C": {"log10_of_the_rate_per_s": {"ωB97M-V": -17.8, "PBE0-D3(BJ)": -19.1, "r²SCAN-D4": -20.2, "ωB97M(2)": -21.5, "CCSD(T)": -20.0}, "spread_across_methods_in_powers_of_ten": 3.7, "in_ωB97M-V": {"set_by": "the products' parting", "ΔH_kJ_per_mol": 430, "log10_of_the_prefactor_of_exp(−ΔH/RT)_per_s": 21.4}}, "400 °C": {"log10_of_the_rate_per_s": {"ωB97M-V": -12.0, "PBE0-D3(BJ)": -13.1, "r²SCAN-D4": -14.1, "ωB97M(2)": -15.1, "CCSD(T)": -13.9}, "spread_across_methods_in_powers_of_ten": 3.2, "in_ωB97M-V": {"set_by": "the products' parting", "ΔH_kJ_per_mol": 430, "log10_of_the_prefactor_of_exp(−ΔH/RT)_per_s": 21.4}}}, "species": [{"species": "Ir(thd)(CO)2", "name": "dicarbonyl(2,2,6,6-tetramethyl-3,5-heptanedionato)iridium", "formula": "C13H19IrO4", "spin": "singlet", "spins_tried": ["singlet", "triplet"], "starts_relaxed": {"by the learned potential": 42, "by DFT, until clearly higher": 4}, "in_PBE0-D3(BJ)": {"bonds_to_the_centre": [{"ligand": "thd", "count": 1, "binds": "by 2 of its 2 possible donor atoms", "distances_Å": {"Ir–O": [2.017, 2.018]}, "sum_of_those_bonds'_orders": 0.68, "ligand's_intrinsic_charge_e": -0.47}, {"ligand": "CO", "count": 2, "distances_Å": {"Ir–C": 1.832}, "bond_order": 1.16, "relaxed_force_constant_N_per_m": 455, "ligand's_intrinsic_charge_e": -0.04}], "angles_degrees": {"C–Ir–C": [89], "C–Ir–O": [92, 179], "O–Ir–O": [88]}, "centre's_charge_e": {"intrinsic": 0.55, "Bader": 0.85}, "dipole_moment_D": 4.6, "highest_filled_level_eV": -6.81, "orbital_gap_eV": 5.16, "zero_point_energy_kJ_per_mol": 791.3, "entropy_at_298_K_J_per_mol_K": 606, "strongest_harmonic_infrared_bands_[cm⁻¹,km/mol]": [[1580, 538], [1622, 478], [2096, 998], [2165, 950], [3126, 185]], "atoms_Å": "Ir 0.000 0.000 0.000; C -3.491 -3.183 -2.877; C -2.452 -2.070 -2.898; C -3.084 -0.798 -3.471; C -1.272 -2.496 -3.776; C -1.899 -1.732 -1.520; O -1.031 -0.801 -1.537; C -2.327 -2.400 -0.375; C -1.861 -2.150 0.913; C -2.375 -2.931 2.116; C -1.175 -3.637 2.754; C -2.964 -1.924 3.108; C -3.436 -3.964 1.758; O -0.984 -1.277 1.213; H -3.836 -3.368 -3.896; H -4.363 -2.916 -2.277; H -3.078 -4.119 -2.495; H -2.357 0.012 -3.514; H -3.449 -0.993 -4.482; H -3.929 -0.470 -2.862; H -0.799 -3.401 -3.388; H -1.624 -2.705 -4.789; H -0.520 -1.709 -3.825; H -3.070 -3.167 -0.496; H -0.407 -2.918 3.037; H -0.733 -4.361 2.066; H -1.498 -4.173 3.649; H -3.822 -1.404 2.678; H -3.299 -2.447 4.006; H -2.220 -1.181 3.395; H -3.755 -4.477 2.667; H -4.319 -3.503 1.312; H -3.053 -4.721 1.071; C 0.880 1.152 -1.120; O 1.424 1.866 -1.828; C 0.927 0.710 1.411; O 1.502 1.145 2.298"}}, {"species": "Ir(CO)2", "name": "dicarbonyliridium", "formula": "C2IrO2", "spin": "doublet", "⟨S²⟩_in_ωB97M-V": 0.754, "starts_relaxed": {"by the learned potential": 16, "by DFT, until clearly higher": 6}, "in_PBE0-D3(BJ)": {"bonds_to_the_centre": [{"ligand": "CO", "count": 2, "distances_Å": {"Ir–C": 1.907}, "bond_order": 0.9, "relaxed_force_constant_N_per_m": 294, "ligand's_intrinsic_charge_e": -0.01}], "angles_degrees": {"C–Ir–C": [180]}, "centre's_charge_e": {"intrinsic": 0.02, "Bader": 0.24}, "centre's_intrinsic_spin_population": 1.06, "dipole_moment_D": 0.0, "highest_filled_level_eV": -6.59, "orbital_gap_eV": 3.29, "zero_point_energy_kJ_per_mol": 42.4, "entropy_at_298_K_J_per_mol_K": 309, "strongest_harmonic_infrared_bands_[cm⁻¹,km/mol]": [[419, 161], [2113, 2260]], "atoms_Å": "Ir 0.000 0.000 0.000; C -1.595 0.411 0.961; O -2.544 0.655 1.533; C 1.595 -0.411 -0.962; O 2.544 -0.655 -1.534"}}, {"species": "thd", "name": "the neutral radical of the 2,2,6,6-tetramethyl-3,5-heptanedionato ligand", "formula": "C11H19O2", "smiles": "CC(C)(C)C(=O)C=C([O])C(C)(C)C", "spin": "doublet", "⟨S²⟩_in_ωB97M-V": 0.768}], "notes_on_the_results": {"doubts": ["Ir(CO)2 has a degenerate ground state, whose spin–orbit lowering (about 42 kJ/mol to first order) is treated only roughly, and may be missed in part or wholly. Every method shares that error."]}, "run_times": ["search over shapes, conformers and spins, with the learned potential OrbMol-v2, 3 runs (5 to 37 atoms): 24 to 722 s each on 4 vCPUs (AMD EPYC).", "PBE0-D3(BJ) relaxations and vibrations, in the DFT code, 2 runs (32 to 37 atoms): 229 to 1,038 s each on 16 vCPUs (AMD EPYC).", "single points in four functionals, with PBE0's charges and bond orders, in the DFT code, 2 runs (32 to 37 atoms): 104 to 420 s each on 16 vCPUs (AMD EPYC).", "PBE0-D3(BJ) relaxations and vibrations, in the DFT code (5 atoms): 2,210 s on 4 vCPUs (AMD EPYC).", "single points in four functionals, with PBE0's charges and bond orders, in the DFT code (5 atoms): 365 s on 4 vCPUs (AMD EPYC).", "PBE0 single points without and with spin–orbit coupling, in the DFT code (37 atoms): 39 s on 16 vCPUs (AMD EPYC).", "CCSD(T) in a triple-zeta basis, and MP2 in a quadruple-zeta one, in the DFT code, 2 runs (32 to 37 atoms): 175 to 238 s each on one H200.", "PBE0 single points without and with spin–orbit coupling, in the DFT code (5 atoms): 34 s on 4 vCPUs (AMD EPYC).", "CCSD(T) in a triple-zeta basis, and MP2 in a quadruple-zeta one, in the DFT code (5 atoms): 175 s on 8 vCPUs (AMD EPYC).", "PBE0 single points without and with spin–orbit coupling, in the DFT code (32 atoms): 446 s on 8 vCPUs (AMD EPYC).", "PBE0-D3(BJ) single points of the two unrelaxed fragments, in the DFT code (32 atoms): 26 s on 16 vCPUs (AMD EPYC)."]}